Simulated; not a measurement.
{"material": "ZrO2 with Si on 6.25% of the cation sites, with the dopants in quasi-random arrangement 3, stress-free", "series": ["ZrO2 with 2 Si on cation sites, in a cell of 32 formula units, stress-free: the dopants' arrangement changes", "ZrO2 with 2 X on cation sites, in a cell of 32 formula units, with the dopants in quasi-random arrangement 3, stress-free: the element X changes", "ZrO2 with n Si on cation sites, in a cell of 32 formula units, with the dopants in quasi-random arrangement 3, stress-free: the number n changes"], "method": "Plane-wave PAW DFT in our DFT code, with static nuclei, in a neutral periodic cell of 32 formula units, Zr30Si2O64. Structures were searched with the learned potential PET-MAD, which also proposed the steps, and relaxed on r²SCAN+rVV10's forces at the k-point (¼, ¼, ¼). Values in r²SCAN, PBEsol and LDA are each relaxed again in that functional, on its own lattice, and HSE06's are single points on the r²SCAN+rVV10 structures. Energies, gaps and charges are taken on four k-points that include Γ, after a search for lower electronic states, which also tries spin in the main method, and in the others if the gap is narrow. A gap is between the last filled and the first empty level there, a defect's included. The smooth cutoff is centred at 570 eV, or 510 eV in HSE06. The cell's edges are free and its angles held. The polar phase's long axis is a, its polar and spacer layers alternate along b, and its polar axis is c. Space groups are those of the pure oxides. The starting state was tested for a plateau by relaxing its atoms further, towards 0.001 eV/Å, and then its cell if they moved, and any fall of over 0.5 meV per formula unit was kept. The reversed states and any minimum on a route weren't tested so. The cations are in one fixed quasi-random arrangement. Coordinations are Hoppe's effective ones, with their weighted bond lengths. The dopants' and vacancies' sites aren't searched again in the reversed state, so it can differ in energy. Uniform reversal is a climbing elastic band on which the rows of anions along c are held in step, as is the ions' net shift along a and b. The atoms are otherwise free. A barrier is its top over the starting state. That top wasn't tested for a second unstable direction, so a lower way may lie beside it. The polarisation is half the charge that a reversal moves along c, by Berry phases. Those phases, and the images' and the reversed state's energies, are at (¼, ¼, ¼). The steepest slope is the field along c at which the band's own path would run downhill throughout. Nothing is relaxed in a field, so it only estimates the intrinsic coercive field. Real films switch by nuclei and moving walls, at lower fields. The free path holds no atoms, and its barrier depends on the cell's size. It was searched with PET-MAD, on which its way between the saddles rests. The other methods have only the saddle that is highest in the main one.", "known_errors": ["The checks against measurements give mean differences, for r²SCAN+rVV10 unless another method is named. Our marks were set beforehand. A value's is in brackets, and changes between compositions or stresses have to be within 50% of their size, with 80% going the right way.", "The polarisation by the tetragonal route, against spontaneous ones inferred from Y-doped HfO2 films: 12% off on 3 values (mark 20%). This met our marks.", "That polarisation, against √3 times the remanent one of (111) HfO2 films with Ce, Y or Zr: 2.1 times as large on 5 values (mark 20%); the changes are 46% off; 2 of 2 go the right way. This missed our marks. A remanent value counts only the part of a film that is polar and switches.", "The steepest slope of a uniform reversal's energy against its polarisation, on the route where it's least, against the coercive fields along c of (111) HfO2 films with Ce, Y or Zr: 7.7 times as large on 5 values (mark 50%). This missed our marks. Films switch by nuclei and moving walls.", "Barriers have no measured values. Other dopants weren't checked, nor the effects of vacancies or strain.", "VASP's r²SCAN+rVV10 differs by 4% on 22 barriers (of 74 meV per formula unit on average).", "In undoped crystals, on 24 barriers (of 106 meV per formula unit on average), the differences from the RPA are 5% for r²SCAN+rVV10, 7% for r²SCAN, 5% for PBEsol, 9% for LDA and 12% for HSE06.", "The free path is searched twice, the second time harder, and the lower sound one is kept. ", "Our DFT code warns that the Berry phases' mesh is coarse, but 2×2×4 k-points changed 15 polarisations by 0.3% at most.", "Another quasi-random arrangement of the dopants changed 48 uniform barriers by 11% on average, and 37 meV per formula unit at most."], "doubts": ["Some of these results are doubtful; see the notes after them."], "starting_state": {"r²SCAN+rVV10": {"a_b_c_A": [5.258, 5.02, 5.079], "volume_per_cation_site_A3": 33.51, "by_element": {"Si": {"coordination": 4.6, "bond_A": 1.752, "bader_charge_e": 3.28}, "Zr": {"coordination": 6.6, "bond_A": 2.141, "bader_charge_e": 2.69}, "O": {"coordination": 3.1, "bond_A": 2.09, "bader_charge_e": -1.36}}, "mean_anion_shifts_from_fluorite_A": {"tetragonal_along_a": 0.357, "polar_along_c": 0.258, "antipolar_along_c": 0.325}}, "gap_eV": {"r²SCAN+rVV10": 4.24, "HSE06": 5.39}}, "uniform_reversal": {"by the tetragonal structure": {"motion": "The threefold oxygens go back through their fluorite sites, and the same layers end polar.", "barrier_meV_per_formula_unit": {"r²SCAN+rVV10": 22.1, "r²SCAN": 18.5, "PBEsol": 19.3, "LDA": 21.7, "HSE06": 16.6}, "polarisation_uC_per_cm2": {"r²SCAN+rVV10": 48.2, "r²SCAN": 46.2, "PBEsol": 48.7, "LDA": 50.2}, "steepest_slope_as_a_field_there_and_back_MV_per_cm": {"r²SCAN+rVV10": [16.7, 16.7], "r²SCAN": [16.3, 16.6], "PBEsol": [14.3, 14.5], "LDA": [16.6, 16.3]}, "reversed_state's_energy_meV_per_formula_unit": {"r²SCAN+rVV10": 0.0, "r²SCAN": 0.0, "PBEsol": 0.0, "LDA": 0.0}, "r²SCAN+rVV10": {"tetragonal_minimum": "yes", "note": "A structure on the way lies below both polar states, so they're only metastable against it.", "anions'_mean_travel_against_the_cations_A": 0.515, "effective_charge_of_an_anion_over_that_travel_e": -1.96, "images": {"charge_switched_uC_per_cm2": [0.0, 6.8, 15.3, 19.4, 27.1, 36.6, 48.3, 60.1, 71.0, 81.5, 86.7, 91.1, 96.4], "energy_meV_per_formula_unit": [0.0, 11.1, 22.1, 17.9, -1.7, -32.7, -47.9, -32.6, 3.4, 22.1, 19.1, 9.8, 0.0], "largest_force_left_eV_per_A": 0.06}}, "top": {"r²SCAN+rVV10": {"a_b_c_A": [5.29, 5.04, 5.064], "volume_per_cation_site_A3": 33.76, "by_element": {"Si": {"coordination": 4.8, "bond_A": 1.787, "bader_charge_e": 3.28}, "Zr": {"coordination": 6.2, "bond_A": 2.124, "bader_charge_e": 2.69}, "O": {"coordination": 3.0, "bond_A": 2.084, "bader_charge_e": -1.36}}, "mean_anion_shifts_from_fluorite_A": {"tetragonal_along_a": 0.379, "polar_along_c": -0.176, "antipolar_along_c": -0.194}}, "gap_eV": {"r²SCAN+rVV10": 4.44, "HSE06": 5.59}}}, "with the layers changing roles": {"motion": "The spacer layers turn polar as the polar ones turn into spacers. Halfway is the Pbcn structure, or the tetragonal one where the antipolar shift vanishes.", "barrier_meV_per_formula_unit": null, "polarisation_uC_per_cm2": {"r²SCAN+rVV10": 43.7, "r²SCAN": 41.0, "PBEsol": 44.8, "LDA": 47.0}, "reversed_state's_energy_meV_per_formula_unit": {"r²SCAN+rVV10": 4.0, "r²SCAN": 0.4, "PBEsol": 0.6, "LDA": 2.9}, "no_field": "The r²SCAN+rVV10 band left this route.", "antipolar_shift_near_halfway_A": {"r²SCAN+rVV10": 0.04, "r²SCAN": 0.02, "PBEsol": 0.04, "LDA": 0.03}, "r²SCAN+rVV10": {"anions'_mean_travel_against_the_cations_A": 0.468, "effective_charge_of_an_anion_over_that_travel_e": -1.95, "images": {"charge_switched_uC_per_cm2": [0.0, 6.1, 11.8, 19.0, 31.6, 43.3, 66.2, 71.9, 60.1, 64.7, 72.7, 80.9, 87.3], "energy_meV_per_formula_unit": [0.0, 7.7, 17.6, 27.1, 26.4, 1.7, 6.2, 16.6, 37.5, 27.9, 15.3, 7.9, 4.0], "largest_force_left_eV_per_A": 0.07}}, "top": {"r²SCAN+rVV10": {"a_b_c_A": [5.372, 5.027, 5.076], "volume_per_cation_site_A3": 34.26, "by_element": {"Si": {"coordination": 5.5, "bond_A": 1.81, "bader_charge_e": 3.31}, "Zr": {"coordination": 5.8, "bond_A": 2.106, "bader_charge_e": 2.69}, "O": {"coordination": 2.8, "bond_A": 2.071, "bader_charge_e": -1.36}}, "mean_anion_shifts_from_fluorite_A": {"tetragonal_along_a": 0.406, "polar_along_c": -0.062, "antipolar_along_c": 0.206}}, "gap_eV": {"r²SCAN+rVV10": 4.71, "HSE06": 5.86}}}, "across the cation planes": {"motion": "The threefold oxygens go on through a plane of cations, by the Pbcm structure. That moves charge the opposite way to the other two routes.", "no_band_to_a_reversed_state": "In r²SCAN+rVV10 the reversed state relaxed to a structure nearer to the tetragonal phase. It ended 0.31 Å rms from the pure tetragonal phase, with 0 atoms over 0.7 Å from its sites, and 9% of the way to the antipolar phase."}}, "lowest_free_path_found": {"search": "PET-MAD relaxed 12 paths, towards 2 reversed states. The one that was kept, by its r²SCAN+rVV10 top, began as the route by the tetragonal structure, taken as a moving front. It has 7 high summits in PET-MAD, of which r²SCAN+rVV10 refined 2.", "barrier_meV_per_formula_unit": {"r²SCAN+rVV10": 6.1, "r²SCAN": 3.2, "PBEsol": 6.2, "LDA": 8.6, "HSE06": 1.5}, "PET-MAD": {"deepest_well_on_the_way_under_both_polar_states_meV_per_formula_unit": 39}, "r²SCAN+rVV10": {"barrier_eV_per_cell": 0.2, "barrier_over_the_lowest_uniform_one": 0.28, "rows_of_oxygen_at_the_top": {"under a fifth of the way": 7, "on their way": 1, "over four fifths of the way": 0}}, "top": {"r²SCAN+rVV10": {"a_b_c_A": [5.278, 5.038, 5.074], "volume_per_cation_site_A3": 33.73, "by_element": {"Si": {"coordination": 4.4, "bond_A": 1.738, "bader_charge_e": 3.28}, "Zr": {"coordination": 6.4, "bond_A": 2.133, "bader_charge_e": 2.69}, "O": {"coordination": 3.0, "bond_A": 2.083, "bader_charge_e": -1.36}}, "mean_anion_shifts_from_fluorite_A": {"tetragonal_along_a": 0.373, "polar_along_c": 0.219, "antipolar_along_c": 0.251}}, "gap_eV": {"r²SCAN+rVV10": 4.27, "HSE06": 5.42}}}, "changes": {"from": "ZrO2 with Si on 6.25% of the cation sites, stress-free", "the barrier on the lowest free path found, in meV per formula unit": {"r²SCAN+rVV10": 1.7, "r²SCAN": -0.7, "PBEsol": 0.5, "LDA": 7.6, "HSE06": -3.0, "methods_agree_on_the_sign": "no", "note": "The other case's record lists a doubt on this. The two paths lead to different reversed states, by different routes, which the methods can rank differently."}}, "r²SCAN+rVV10_structure_at_the_top_by_the_tetragonal_structure": {"cell_A": [[10.58, 0.0, 0.0], [0.0, 10.081, 0.0], [0.0, 0.0, 10.128]], "fractional_positions": {"Si": "0.9792 0.9946 0.0184; 0.2127 0.2571 0.5276", "Zr": "0.9836 0.0042 0.5254; 0.0100 0.2403 0.2752; 0.0139 0.2347 0.7883; 0.9927 0.5058 0.0258; 0.9921 0.5006 0.5241; 0.0105 0.7529 0.2660; 0.0103 0.7448 0.7772; 0.2629 0.0215 0.2991; 0.2682 0.0059 0.7757; 0.2406 0.2431 0.0376; 0.2537 0.5079 0.2763; 0.2585 0.4956 0.7766; 0.2429 0.7608 0.0208; 0.2317 0.7431 0.5263; 0.4857 0.0069 0.0373; 0.4941 0.0037 0.5339; 0.5169 0.2534 0.2808; 0.5117 0.2420 0.7812; 0.4838 0.5103 0.0310; 0.4847 0.4978 0.5246; 0.5087 0.7465 0.2843; 0.5066 0.7379 0.7795; 0.7613 0.9987 0.2725; 0.7615 0.0045 0.7834; 0.7386 0.2452 0.0240; 0.7388 0.2427 0.5282; 0.7642 0.5069 0.2773; 0.7637 0.5051 0.7756; 0.7363 0.7411 0.0266; 0.7378 0.7387 0.5315", "O": "0.1583 0.1368 0.1788; 0.1014 0.1258 0.4190; 0.1661 0.1323 0.6550; 0.0903 0.0939 0.9295; 0.0863 0.3711 0.1357; 0.1731 0.3561 0.3908; 0.0747 0.3406 0.6129; 0.1676 0.3420 0.8735; 0.1434 0.6338 0.1482; 0.1021 0.6167 0.3947; 0.1392 0.6072 0.6486; 0.1067 0.6070 0.8967; 0.0662 0.8763 0.0924; 0.1679 0.8570 0.3588; 0.0729 0.8514 0.6083; 0.1761 0.8407 0.8443; 0.3979 0.1424 0.1652; 0.3330 0.1580 0.4394; 0.4140 0.1078 0.6772; 0.3542 0.1357 0.9119; 0.3245 0.4060 0.1112; 0.4218 0.4108 0.3517; 0.3114 0.3673 0.6088; 0.4203 0.3981 0.8621; 0.3909 0.6450 0.1545; 0.3528 0.6414 0.4037; 0.3884 0.6188 0.6556; 0.3538 0.6325 0.9041; 0.3207 0.9100 0.1233; 0.4218 0.9091 0.3677; 0.3286 0.8870 0.6188; 0.4172 0.8868 0.8832; 0.6497 0.1179 0.1540; 0.6016 0.1170 0.4038; 0.6515 0.1091 0.6518; 0.6057 0.1076 0.9049; 0.5773 0.3538 0.1141; 0.6713 0.3583 0.3715; 0.5707 0.3439 0.6135; 0.6738 0.3495 0.8636; 0.6397 0.6118 0.1516; 0.6047 0.6130 0.4035; 0.6395 0.6054 0.6508; 0.6063 0.6084 0.9004; 0.5794 0.8566 0.1266; 0.6703 0.8560 0.3756; 0.5753 0.8448 0.6211; 0.6704 0.8479 0.8674; 0.9216 0.1074 0.1387; 0.8525 0.1392 0.3952; 0.8977 0.1332 0.6556; 0.8550 0.1394 0.9027; 0.8346 0.3859 0.1226; 0.9219 0.3991 0.3648; 0.8257 0.3981 0.6138; 0.9234 0.3962 0.8663; 0.8915 0.6347 0.1437; 0.8559 0.6442 0.3927; 0.8923 0.6352 0.6452; 0.8582 0.6418 0.8943; 0.8272 0.8936 0.1113; 0.9206 0.9016 0.3633; 0.8274 0.8922 0.6243; 0.9283 0.9074 0.8806"}}, "notes_on_the_results": {"doubts": ["In r²SCAN+rVV10 the band by the tetragonal structure passes through a structure 48 meV per formula unit below both polar states. The barrier that is given counts from the start, and the climb out of that structure is larger.", "In r²SCAN+rVV10 the band with the layers changing roles doubles back, so its top (37.4 meV per formula unit) isn't counted as this route's barrier, and nor are the other methods'.", "In PET-MAD the free path passes through a structure 39 meV per formula unit below both polar states. The barrier that is given counts from the start, and the climb out of that structure is larger.", "On the free path HSE06 has only a point at the r²SCAN+rVV10 top, and is much lower there. Its own top may lie elsewhere on that path and be higher."]}, "run_times": ["tighter r²SCAN+rVV10 relaxations of the phases in our DFT code, 4 runs (96 atoms): 50 to 72 s each on 8 vCPUs (Intel Xeon).", "one route's r²SCAN+rVV10 relaxations and elastic bands in our DFT code, with starts and steps from PET-MAD, 5 runs (96 atoms): 409 to 3,148 s each on 8 vCPUs (AMD EPYC, Intel Xeon).", "a search for paths with PET-MAD, and its r²SCAN+rVV10 saddles in our DFT code, 2 runs (96 atoms): 564 to 965 s each on 16 vCPUs (AMD EPYC, Intel Xeon).", "r²SCAN+rVV10 single points in our DFT code, with a search for lower electronic states and Bader charges (96 atoms): 1,372 s on 8 vCPUs (Intel Xeon).", "the phases, bands and saddle relaxed again in r²SCAN, in our DFT code, with steps from PET-MAD (96 atoms): 1,812 s on 8 vCPUs (AMD EPYC).", "tighter r²SCAN relaxations of the phases in our DFT code (96 atoms): 516 s on 8 vCPUs (Intel Xeon).", "r²SCAN single points in our DFT code, with a search for lower electronic states (96 atoms): 1,204 s on 8 vCPUs (Intel Xeon).", "the phases, bands and saddle relaxed again in PBEsol, in our DFT code, with steps from PET-MAD (96 atoms): 9,105 s on 8 vCPUs (Intel Xeon).", "tighter PBEsol relaxations of the phases in our DFT code (96 atoms): 359 s on 8 vCPUs (Intel Xeon).", "PBEsol single points in our DFT code, with a search for lower electronic states (96 atoms): 156 s on 8 vCPUs (Intel Xeon).", "the phases, bands and saddle relaxed again in LDA, in our DFT code, with steps from PET-MAD (96 atoms): 1,610 s on 8 vCPUs (Intel Xeon).", "tighter LDA relaxations of the phases in our DFT code (96 atoms): 249 s on 8 vCPUs (Intel Xeon).", "LDA single points in our DFT code, with a search for lower electronic states (96 atoms): 234 s on 8 vCPUs (Intel Xeon).", "HSE06 single points in our DFT code, with a search for lower electronic states (96 atoms): 1,948 s on 16 vCPUs (Intel Xeon).", "r²SCAN+rVV10 single points in our DFT code, with a search for lower electronic states and Berry phases (96 atoms): 1,347 s on 8 vCPUs (Intel Xeon).", "r²SCAN single points in our DFT code, with a search for lower electronic states and Berry phases (96 atoms): 1,575 s on 8 vCPUs (Intel Xeon).", "PBEsol single points in our DFT code, with a search for lower electronic states and Berry phases (96 atoms): 1,122 s on 8 vCPUs (Intel Xeon).", "LDA single points in our DFT code, with a search for lower electronic states and Berry phases (96 atoms): 370 s on 8 vCPUs (Intel Xeon)."]}